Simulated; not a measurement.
{"formula": "AgGaS2", "space_group": "I-42d", "property": "lattice thermal conductivity", "of": {"temperature_K": 600}, "method": {"name": "the phonons' Boltzmann equation with three-phonon, four-phonon and isotope scattering, and wave-like tunnelling between branches, on forces from r²SCAN", "program": "The DFT code, phono3py 4.13 and FourPhonon 1.3, with our own scripts for the force constants", "known_error": "In our tests near 300 K, some in PBEsol, crystals that were too anharmonic for this method or had imaginary modes came out at 0.3 to 4 times the measured value."}, "notes": ["Wavevectors q are in the reciprocal axes of the conventional cell.", "The remaining notes are on the crystal's structure and ground state.", "r²SCAN puts Cu's and Ag's filled d levels too high, so such a compound's gap is typically 0.6 to 1.1 eV too narrow, and can close."], "caution": "Some of these results are doubtful; see the notes after them.", "structure": {"cell": {"a": 5.756, "c": 10.391}, "sites": [["Ag", "4a", 0, 0, 0], ["Ga", "4b", 0, 0, 0.5], ["S", "8d", 0.2893, 0.25, 0.125]], "relaxed_in": "r²SCAN", "starting_structure": "a measured one from the Crystallography Open Database"}, "values": {"conductivity_W_per_m_K": null}, "measured": ["The measured thermal conductivity of the lattice is 1.4 W/(m K), along c (quoted by Kurus et al., 2021).", "The measured thermal conductivity of the lattice is 1.5 W/(m K), in the basal plane (quoted by Kurus et al., 2021).", "Defects scatter too, so a real sample's value tends to lie below a perfect crystal's."], "ground_state": {"method": "r²SCAN", "program": "dft", "energy_above_hull_meV_per_atom": 0, "magnetic_order": "none"}, "notes_on_the_results": {"notes": ["The conductivity isn't settled, since in displacements as large as thermal motion's at 600 K the cubic forces are 30.8% of the harmonic ones, and we trust force constants of the lattice at rest only up to 30%. The fitted force constants give no imaginary phonon.", "Its phonons' widths are on average 8.6% of their frequencies, where we trust this perturbation theory only up to 8%. Without four-phonon scattering, whose calculated rates are unsure once they are so high, the mean width would be 5.5%. The solution itself came to 0.53 W/(m K), as a mean over directions. That and the figures below may be far off, and count as no values. In our tests, crystals that were too anharmonic mostly came out at 0.4 to 0.9 times their measured conductivities, but CuI at 4 times. The force constants were fitted to the forces in 140 randomly displaced supercells, with Born charges found by perturbation theory with r²SCAN.", "By direction, the solution came to 0.54 W/(m K) in the plane of a and b, and 0.51 along c.", "The heat capacity is 1.88 MJ/(m³ K). In displacements as large as classical thermal motion's, the cubic forces are 31% of the harmonic ones. The strongest bonds set that figure, which says little of a loosely held atom. Over all the modes, most of which carry little heat, the phonons' widths are on average 8.6% of their frequencies, and would be 5.5% without four-phonon scattering. Four-phonon collisions make 45% of the scattering of those that carry the heat.", "Half of the heat is carried by phonons below 34 cm⁻¹, and nine tenths below 123, in a spectrum that reaches 388 and whose widest gap runs from 243 to 288. Half is carried by free paths of over 3.7 nm, in modes that hold 1.1% of the heat capacity. Half is carried by phonons that are faster than 1.6 km/s, and half by those that live longer than 2.2 ps. These medians follow whichever modes still carry the heat, so more scattering can raise them.", "By frequency, in steps of 25 cm⁻¹ from zero, the shares of the heat are 34, 32, 11, 4, 10, 2, 1, 0 and 1%, with 5% above 225. By branch, counted from the lowest at each wavevector, the first 6 carry 23, 25, 12, 4, 7 and 5%, and the other 18 together 24%.", "These are the 8 modes with the largest shares of the heat on this mesh of 1,210 wavevectors, each with its number of equivalent wavevectors, its frequency, speed and lifetime, and their joint share: branch 2 at q = (1/11, 0, 0), ×4, 12 cm⁻¹, 2.3 km/s, 46 ps, 9.1%; branch 1 at q = (1/11, 0, 1/5), ×8, 13 cm⁻¹, 1.6 km/s, 19 ps, 3.7%; branch 3 at q = (1/11, 0, 0), ×4, 23 cm⁻¹, 4.3 km/s, 5.1 ps, 3.6%; branch 3 at q = (0, 0, 1/5), ×2, 26 cm⁻¹, 3.7 km/s, 8.9 ps, 3.1%; branch 1 at q = (1/11, 1/11, 1/5), ×8, 17 cm⁻¹, 1.6 km/s, 17 ps, 3.0%; branch 1 at q = (1/11, 0, 0), ×4, 11 cm⁻¹, 2.0 km/s, 15 ps, 2.4%; branch 2 at q = (2/11, 0, 0), ×4, 24 cm⁻¹, 2.1 km/s, 15 ps, 2.0%; branch 2 at q = (2/11, 1/11, 1/5), ×16, 26 cm⁻¹, 2.0 km/s, 4.3 ps, 1.8%. The modes nearest Γ also stand for the longer waves that the mesh misses, so their shares, and those of the lowest frequencies, depend on the mesh. The four-phonon rates are sampled at random, so the lifetime and share of a mode that is scattered mostly that way can be far off.", "It would be 74% higher without four-phonon scattering, the same with one isotope of each element, and the same by relaxation times, which treat every collision as resisting the flow. Tunnelling between modes gives 35% of it, or 0.19 W/(m K), which is left out of the shares of the heat above. Our own correction for the longest sound waves, which phono3py's mesh samples poorly, gives 8% of the conductivity. In grains of 100 nm, whose walls scatter every phonon, it is 0.49 W/(m K), or 92% as much. Of the heat in those grains, tunnelling aside, half is carried below 40 cm⁻¹ and nine tenths below 128, and the lowest three branches carry 55%. With the bulk crystal's tunnelling, the conductivity within such a grain is 0.49 W/(m K) along a, 0.49 along b and 0.47 along c. Tunnelling isn't calculated again for the mean values without four-phonon scattering, with one isotope of each element and in grains, but is held at 0.19 W/(m K).", "By the fitted force constants, the lowest optical mode at Γ is 35 cm⁻¹, moving the atoms mostly perpendicular to c, with 82% of its kinetic energy on Ag and 13% on S; and the lowest mode of the waves that double the cell, at q = (1/2, 0, 1/2), is 33 cm⁻¹, with 69% of its kinetic energy on Ag, 16% on S and 15% on Ga. Under 40 cm⁻¹ the fit can be off by tens of cm⁻¹, and can hide a weak instability.", "At 600 K its phonons are strongly damped. Heat then also shifts their frequencies, which is left out, and can change the value by a third or more.", "A separate calculation of its harmonic spectrum, by frozen waves, found no imaginary mode at its own wavevectors."]}, "run_times": {"this_property": ["Drawing of randomly displaced supercells: 2 s on 4 vCPUs (AMD EPYC).", "r²SCAN single point, 62 runs: from 7 s (40 atoms, 9 k-points) to 18 s (40 atoms, 12 k-points) on 16 vCPUs, summing to 11 min.", "r²SCAN single point, 82 runs: from 11 s (24 atoms, 12 k-points) to 31 s (32 atoms, 12 k-points) on 4 vCPUs (AMD EPYC), summing to 27 min.", "r²SCAN DFPT permittivity and Born charges with their ground state (8 atoms, 5×5×5 k-mesh, further k-points of its own for the field's response): 19 s on 16 vCPUs (AMD EPYC).", "phono3py and FourPhonon, phonon Boltzmann transport with three-phonon scattering and randomly sampled four-phonon processes, after a fit of force constants to given forces (8 atoms, 1,210 three-phonon q-points): 2.8 min on 16 vCPUs (AMD EPYC).", "Together these used 5.5 vCPU-hours."]}}